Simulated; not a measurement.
{"material": "amorphous SiO₂/largely crystalline HfO₂ with an oxide layer of 50% Ta and 50% Y", "family": "dipole layers between amorphous silica and largely crystalline hafnia", "design": {"dopant": "Y", "codopant": "Ta", "share": 50}, "added_cations_1e14_per_cm2": {"Ta": 3.63, "Y": 3.63}, "method": "Learned potentials made this structure. NEP89 quenched the two films, and PET-MAD relaxed them, and then, with every mass set to 25 u, melted the middle of the stack at 5000 K, held it at 3200 K for 4.5 ps, cooled it to 1400 K in 9 ps and then to 100 K, and relaxed it. r²SCAN at 500 eV (PAW, Γ point, dipole correction) then relaxed it for up to 12 steps, towards 0.12 eV/Å. Atoms tagged 0 stayed where the potentials put them, and those tagged 2 moved as one body. The undoped stacks' and crystalline oxides' values were calculated beforehand in the DFT code, with the same PAW files. A threshold shift is the vacuum step of a blank, which is the same stack with a layer of HfO₂, less this stack's.", "check_against_measurements": "This method missed its check: for six elements, differences between mean shifts were 0.32 V off, where 0.25 was allowed and predicting no change gives 0.44. That supports a large change's direction, and not its size. The other quantities are unchecked. Measured with Y alone, in other stacks: −0.14 V for 0.1 nm of its oxide, and −0.22 V for 0.7 nm (Zheng et al., IEEE Transactions on Electron Devices, 2022).", "limits": "There is no silicon channel, gate metal or fixed charge, and the layer was put at the interface by hand. The potentials have no explicit long-range electrostatics. PET-MAD's energies favour large dipoles more than r²SCAN's do, so it probably exaggerates differences between layers. The slab's free faces can set its gap. The melt's height is fixed by an assumed volume for each oxide, which the added thickness mostly repeats.", "note": "This is one small glass. Its step scatters from glass to glass by 0.6 to 1.2 V, depending on the layer, so only the mean of many is a prediction. A state's shares are as the DFT code divides it among the atoms, and another division would give other shares.", "zero_of_the_shifts": "The blank only adds HfO₂ to HfO₂, which should shift nothing, yet its vacuum step lies 0.26 ± 0.05 V from that of the stack with no layer, for an unknown cause. So the zero of these shifts is unsure by about that much, and those from the blank were mostly more negative than the measured ones. This layer's mean shift is negative from the blank and positive from the stack with no layer, so the calculation doesn't show which way it moves a threshold.", "threshold_shift_of_all_cells_V": {"mean": -0.255, "standard_error": 0.076, "cells": 125, "mean_from_the_stack_with_no_layer": 0.014}, "r2SCAN": {"vacuum_step_hafnia_less_silica_eV": -1.582, "slab_gap_eV": 3.921, "highest_filled_state_shares": {"Si": 0.03, "O": 0.94, "Hf": 0.0, "Y": 0.01, "Ta": 0.01}, "lowest_empty_state_shares": {"Si": 0.0, "O": 0.38, "Hf": 0.11, "Y": 0.01, "Ta": 0.5}, "threshold_shift_V": -0.251, "largest_force_left_eV_per_angstrom": 0.08, "dopants": {"Ta": {"effective_coordination_number": 4.78, "oxygen_bond_angstrom": 1.926, "share_of_its_oxygens_on_Si": 0.15, "share_of_its_oxygens_on_Hf": 0.6}, "Y": {"effective_coordination_number": 4.99, "oxygen_bond_angstrom": 2.235, "share_of_its_oxygens_on_Si": 0.3, "share_of_its_oxygens_on_Hf": 0.5}}, "Si_O_Si_bridges": 44, "oxygens_on_one_Si": 8, "O_O_bonds": 0}, "structure_from_the_learned_potentials": {"cell_angstrom": [10.5, 10.5, 30.0], "elements": "Si O O O O Si O Si O O O O O O O O Si O O O O Si Si O Si Si Si Si O O O O O O O O O Si O O O Si Si O O O Si O Si Si Si Si O O Si O O O O O O O Si Si O O Si Si O Si O O Hf O O O Hf O O Hf O Hf Hf Hf O O O Hf Hf Hf O O O O O O O O O O O Hf O Hf Hf O O O Hf Hf O Hf O Hf O O O O O Hf Hf O O O O O Hf O O O O Hf Hf O Hf O O O O O O O Hf Hf O O O Y O O O O Y Ta O O Y Ta O Y O O O O O O Ta Ta", "tags": "111110011001101000000000011101110111111111001001100110110110101100000001212111111121211212121212122122221121111111212222212221112212211122221222111111111111111111111111", "positions_angstrom": [[2.624, 9.622, 11.166], [6.795, 8.658, 14.934], [8.676, 5.903, 14.249], [2.669, 7.992, 10.89], [3.985, 10.363, 10.649], [8.188, 0.898, 7.071], [1.486, 5.811, 5.423], [5.906, 4.703, 13.23], [0.243, 7.546, 11.684], [5.612, 6.841, 7.419], [10.018, 4.666, 8.682], [8.316, 3.332, 10.166], [5.116, 6.765, 16.627], [2.063, 1.444, 8.043], [8.971, 9.167, 10.471], [3.98, 1.221, 6.094], [5.26, 0.381, 6.665], [0.76, 6.857, 7.738], [5.217, 0.581, 8.265], [10.128, 4.132, 6.175], [8.543, 2.496, 7.398], [6.962, 6.324, 8.218], [1.515, 7.2, 6.332], [6.756, 0.891, 6.259], [4.861, 9.972, 9.373], [1.64, 6.815, 11.273], [9.459, 2.385, 10.827], [9.313, 0.694, 13.251], [9.312, 0.175, 6.097], [4.398, 4.545, 12.68], [8.01, 6.531, 17.308], [2.104, 5.896, 12.546], [3.102, 7.544, 6.545], [10.069, 9.802, 12.878], [6.69, 3.925, 12.019], [8.202, 0.359, 14.459], [6.295, 9.442, 9.985], [0.555, 3.101, 13.298], [1.496, 10.317, 10.222], [10.341, 1.664, 9.649], [6.691, 5.422, 9.596], [2.904, 4.623, 13.176], [1.259, 4.335, 6.136], [4.125, 8.691, 8.68], [1.485, 5.781, 10.036], [7.865, 5.227, 7.352], [2.407, 1.551, 6.412], [8.312, 8.02, 12.697], [8.079, 9.507, 15.465], [0.943, 5.465, 8.559], [9.067, 4.085, 7.431], [7.767, 9.167, 9.38], [10.447, 1.679, 13.872], [0.387, 9.993, 7.962], [9.551, 8.608, 11.861], [8.777, 1.072, 19.031], [1.448, 0.438, 5.716], [8.732, 1.316, 11.873], [8.446, 5.718, 11.537], [7.754, 7.709, 8.65], [10.337, 3.308, 11.849], [8.077, 10.421, 8.417], [7.512, 4.619, 10.781], [7.98, 6.462, 12.938], [0.643, 8.482, 5.779], [5.111, 9.277, 6.34], [0.287, 9.986, 6.338], [4.492, 8.036, 7.223], [2.027, 2.975, 5.678], [0.948, 0.635, 8.963], [1.867, 4.512, 7.639], [6.178, 4.238, 14.772], [8.424, 9.787, 23.039], [5.978, 6.247, 20.649], [4.544, 9.78, 24.525], [6.017, 2.819, 20.529], [10.15, 1.004, 20.483], [6.289, 1.102, 18.694], [3.554, 0.966, 18.833], [4.875, 8.068, 20.44], [0.974, 7.329, 15.352], [7.516, 9.874, 19.126], [0.59, 1.026, 24.136], [2.227, 9.755, 19.088], [7.309, 1.038, 22.756], [8.592, 6.44, 20.767], [7.739, 2.916, 17.079], [5.841, 1.033, 24.149], [2.226, 6.214, 19.185], [3.181, 6.272, 23.045], [6.002, 9.85, 20.552], [1.735, 9.774, 24.563], [3.456, 8.001, 19.006], [4.544, 6.275, 24.527], [6.234, 4.718, 18.686], [1.736, 6.271, 24.564], [3.479, 2.751, 20.868], [6.989, 6.287, 24.577], [1.739, 2.772, 24.563], [0.716, 6.333, 20.669], [4.594, 4.531, 22.562], [0.592, 8.024, 24.14], [4.59, 1.028, 22.564], [0.591, 4.524, 24.139], [2.129, 2.768, 19.237], [3.496, 9.816, 20.861], [4.547, 2.783, 24.518], [0.714, 2.777, 20.775], [7.583, 2.796, 19.148], [10.105, 8.037, 20.445], [1.061, 4.5, 19.026], [4.871, 1.051, 20.38], [2.164, 2.643, 17.175], [10.145, 4.512, 20.485], [9.837, 1.038, 22.552], [3.62, 4.471, 18.883], [9.841, 8.032, 22.556], [4.594, 8.023, 22.567], [9.794, 9.787, 24.51], [5.84, 4.534, 24.151], [8.427, 6.287, 23.045], [6.448, 7.986, 18.989], [7.312, 8.035, 22.759], [6.99, 2.785, 24.571], [6.986, 9.785, 24.568], [8.986, 8.358, 18.756], [4.864, 4.514, 20.45], [3.684, 8.328, 14.688], [2.063, 1.024, 22.748], [9.795, 6.282, 24.518], [8.7, 9.752, 20.889], [8.425, 2.788, 23.04], [3.18, 9.774, 23.046], [0.779, 9.632, 20.573], [9.877, 7.492, 17.105], [10.247, 5.488, 16.766], [9.838, 4.535, 22.556], [2.067, 8.022, 22.755], [7.311, 4.54, 22.761], [2.063, 4.523, 22.75], [8.724, 2.803, 20.907], [9.797, 2.783, 24.512], [5.842, 8.031, 24.154], [3.179, 2.775, 23.041], [2.134, 3.222, 12.937], [0.322, 4.202, 14.474], [2.977, 4.879, 14.799], [4.376, 4.661, 16.681], [1.065, 1.02, 19.051], [9.512, 8.83, 15.649], [4.838, 10.163, 16.545], [2.154, 9.982, 17.048], [1.766, 9.458, 14.634], [3.178, 1.149, 16.613], [2.427, 5.785, 17.098], [2.674, 0.938, 14.902], [6.482, 1.36, 16.392], [1.273, 5.556, 15.63], [7.628, 10.029, 16.938], [8.206, 4.76, 15.957], [4.682, 2.437, 16.495], [8.699, 4.61, 19.07], [0.885, 7.774, 18.532], [3.452, 6.21, 20.881], [6.358, 6.268, 13.08], [2.31, 9.833, 12.683], [5.088, 8.413, 15.795], [7.37, 6.23, 19.178]]}, "structure_after_r2SCAN": {"cell_angstrom": [10.5, 10.5, 30.0], "elements": "Si O O O O Si O Si O O O O O O O O Si O O O O Si Si O Si Si Si Si O O O O O O O O O Si O O O Si Si O O O Si O Si Si Si Si O O Si O O O O O O O Si Si O O Si Si O Si O O Hf O O O Hf O O Hf O Hf Hf Hf O O O Hf Hf Hf O O O O O O O O O O O Hf O Hf Hf O O O Hf Hf O Hf O Hf O O O O O Hf Hf O O O O O Hf O O O O Hf Hf O Hf O O O O O O O Hf Hf O O O Y O O O O Y Ta O O Y Ta O Y O O O O O O Ta Ta", "tags": "111110011001101000000000011101110111111111001001100110110110101100000001212111111121211212121212122122221121111111212222212221112212211122221222111111111111111111111111", "positions_angstrom": [[2.616, 9.66, 11.153], [6.53, 8.827, 14.698], [8.574, 5.98, 14.184], [2.652, 8.031, 10.902], [3.983, 10.382, 10.638], [8.188, 0.898, 7.071], [1.486, 5.811, 5.423], [5.826, 4.698, 13.129], [0.208, 7.585, 11.68], [5.612, 6.841, 7.419], [10.018, 4.666, 8.682], [8.251, 3.353, 10.056], [4.948, 6.954, 16.484], [2.063, 1.444, 8.043], [8.984, 9.19, 10.422], [3.98, 1.221, 6.094], [5.26, 0.381, 6.665], [0.76, 6.857, 7.738], [5.217, 0.581, 8.265], [10.128, 4.132, 6.175], [8.543, 2.496, 7.398], [6.962, 6.324, 8.218], [1.515, 7.2, 6.332], [6.756, 0.891, 6.259], [4.861, 9.972, 9.373], [1.605, 6.865, 11.252], [9.407, 2.415, 10.704], [9.189, 0.761, 13.114], [9.312, 0.175, 6.097], [4.306, 4.533, 12.625], [7.809, 6.733, 17.096], [2.039, 5.954, 12.53], [3.102, 7.544, 6.545], [9.979, 9.856, 12.835], [6.615, 3.906, 11.933], [7.996, 0.494, 14.237], [6.292, 9.439, 9.986], [0.445, 3.16, 13.19], [1.477, 10.329, 10.218], [10.329, 1.689, 9.575], [6.626, 5.436, 9.571], [2.811, 4.646, 13.115], [1.259, 4.335, 6.136], [4.125, 8.691, 8.68], [1.481, 5.814, 10.029], [7.865, 5.227, 7.352], [2.407, 1.551, 6.412], [8.225, 8.044, 12.595], [7.804, 9.669, 15.253], [0.943, 5.465, 8.559], [9.067, 4.085, 7.431], [7.758, 9.168, 9.366], [10.303, 1.75, 13.76], [0.387, 9.993, 7.962], [9.504, 8.634, 11.826], [8.518, 1.249, 18.798], [1.448, 0.438, 5.716], [8.66, 1.331, 11.706], [8.391, 5.704, 11.488], [7.754, 7.709, 8.65], [10.242, 3.354, 11.735], [8.077, 10.421, 8.417], [7.455, 4.614, 10.721], [7.891, 6.488, 12.849], [0.643, 8.482, 5.779], [5.111, 9.277, 6.34], [0.287, 9.986, 6.338], [4.492, 8.036, 7.223], [2.027, 2.975, 5.678], [0.948, 0.635, 8.963], [1.867, 4.512, 7.639], [6.11, 4.22, 14.66], [8.161, 9.988, 22.789], [5.717, 6.429, 20.4], [4.28, 9.981, 24.276], [5.751, 3.019, 20.297], [9.888, 1.19, 20.241], [6.018, 1.293, 18.467], [3.28, 1.168, 18.606], [4.626, 8.269, 20.194], [0.73, 7.489, 15.158], [7.25, 10.07, 18.873], [0.326, 1.226, 23.886], [1.962, 9.943, 18.867], [7.046, 1.239, 22.506], [8.325, 6.63, 20.494], [7.53, 3.003, 16.879], [5.578, 1.234, 23.9], [1.963, 6.419, 18.963], [2.918, 6.472, 22.795], [5.738, 10.043, 20.31], [1.471, 9.974, 24.314], [3.223, 8.204, 18.761], [4.28, 6.475, 24.277], [5.968, 4.9, 18.412], [1.472, 6.471, 24.314], [3.215, 2.945, 20.637], [6.725, 6.487, 24.328], [1.475, 2.972, 24.313], [0.439, 6.536, 20.432], [4.33, 4.731, 22.312], [0.328, 8.224, 23.891], [4.326, 1.229, 22.314], [0.327, 4.724, 23.89], [1.859, 2.963, 19.018], [3.234, 10.012, 20.616], [4.283, 2.983, 24.269], [0.438, 2.973, 20.534], [7.313, 2.944, 18.918], [9.837, 8.25, 20.196], [0.806, 4.702, 18.808], [4.612, 1.245, 20.132], [1.866, 2.848, 16.957], [9.872, 4.711, 20.228], [9.573, 1.238, 22.302], [3.353, 4.644, 18.671], [9.578, 8.232, 22.307], [4.33, 8.223, 22.317], [9.53, 9.987, 24.26], [5.577, 4.734, 23.902], [8.163, 6.487, 22.795], [6.206, 8.178, 18.753], [7.048, 8.235, 22.509], [6.726, 2.985, 24.322], [6.723, 9.985, 24.319], [8.758, 8.61, 18.49], [4.602, 4.7, 20.221], [3.436, 8.418, 14.59], [1.799, 1.224, 22.498], [9.532, 6.482, 24.268], [8.432, 9.94, 20.648], [8.161, 2.988, 22.791], [2.916, 9.975, 22.797], [0.522, 9.829, 20.354], [9.656, 7.67, 16.879], [10.084, 5.661, 16.605], [9.575, 4.736, 22.306], [1.804, 8.222, 22.505], [7.048, 4.74, 22.511], [1.8, 4.723, 22.5], [8.457, 3.002, 20.66], [9.534, 2.984, 24.262], [5.579, 8.231, 23.904], [2.916, 2.975, 22.792], [2.025, 3.266, 12.829], [0.195, 4.281, 14.334], [2.826, 4.935, 14.722], [4.19, 4.867, 16.558], [0.801, 1.206, 18.821], [9.238, 9.001, 15.461], [4.581, 10.371, 16.326], [1.897, 10.175, 16.829], [1.535, 9.617, 14.521], [2.908, 1.372, 16.415], [2.227, 6.009, 16.9], [2.419, 1.15, 14.709], [6.207, 1.588, 16.067], [1.08, 5.712, 15.437], [7.323, 10.235, 16.696], [8.055, 4.865, 15.901], [4.418, 2.636, 16.34], [8.431, 4.784, 18.791], [0.649, 7.992, 18.321], [3.194, 6.412, 20.639], [6.272, 6.263, 12.961], [2.272, 9.943, 12.643], [4.859, 8.596, 15.644], [7.1, 6.411, 18.932]]}, "run_times": ["melt and quench of 2 cells with the learned potential PET-MAD, 64 runs (168 atoms): 2,266 to 6,217 s each on 4 vCPUs (AMD EPYC, Intel Xeon).", "r²SCAN relaxation, 128 runs (168 atoms): 132 to 744 s each on 16 vCPUs (AMD EPYC, Intel Xeon).", "HSE06 single point, 4 runs (168 atoms): 416 to 631 s each on 16 vCPUs (AMD EPYC)."]}